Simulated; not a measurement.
{"formula": "LiIn2NpBr6", "space_group": "P2_1/c", "property": "orbital make-up of the electronic states", "method": {"name": "r²SCAN+U (U = 1 eV on Np), with Löwdin's projections of the states", "program": "dft", "known_error": "We haven't tested it with a U on an f shell, and without a U another choice of orbitals often changes a share by 10 to 60% of itself, and typically moves a centre by 0.1 eV, or by 0.3 for an early metal's d and 0.7 for a metal's p."}, "notes": ["The DFT code projects the states on free atoms' orbitals, made orthogonal by Löwdin's method, and our own script averages over energy, so counts and shares are approximate.", "A shell's centre is the mean energy of the middle 80% of its filled states, over all its element's atoms, and its marks are the means around their 10% and 90% points. Its count includes its share of the bonds, so a formally empty shell has one too.", "Energies are from the valence-band top, and states are counted down to −12 eV, or −17 for In 5s, In 5p, Np 6d and Br 4p. A shell may have gaps between its marks, so its centre is a mean and needn't be a level. Weight in a distant band can pull a mark far out, and the centre too.", "The U lowers the filled states of the shell that it acts on and raises the empty ones, so these figures depend on its size.", "In reality the 5f states of Np are much changed by spin–orbit coupling and by correlation, which are left out, so their figures are only a rough guide.", "The shares of the highest filled and the lowest empty state are means over any states that are degenerate with them. Those within 0.3 eV can differ, since a flatter band nearby can outweigh that state.", "The rest of the states lies in shells that aren't named, such as most elements' outer s, or in no orbital, as between the atoms. Most metals' empty p shells aren't projected on, so their neighbours' counts and shares take in part of that weight.", "The d shell of Np is wide enough to take in part of the neighbours' states, so its weight in the filled states can be too high.", "These states are calculated without spin–orbit coupling, which would split Br 4p and In 5p.", "The remaining notes are on the crystal's structure and ground state.", "The ground state's moments on neptunium are the spins alone, without the orbital moments that spin–orbit coupling brings. The real moments on neptunium, and their order, may be quite different, or they may vanish.", "With spin–orbit coupling a gap in r²SCAN+U is usually too narrow, so it needn't be nearer the real one than the gap without.", "r²SCAN+U can choose the wrong magnetic order, or give one to a crystal that really has none."], "caution": "The crystal's structure or ground state is in some doubt; see the notes after the results.", "structure": {"cell": {"a": 7.466, "b": 7.996, "c": 13.142, "beta": 124.13}, "sites": [["Li", "2a", 0, 0, 0], ["In", "4e", 0.2246, 0.0801, 0.749], ["Np", "2d", 0.5, 0, 0.5], ["Br", "4e", 0.135, 0.1997, 0.451], ["Br", "4e", 0.2626, 0.6906, 0.4552], ["Br", "4e", 0.3421, 0.023, 0.2421]], "relaxed_in": "r²SCAN+U (U = 1 eV on Np)", "starting_structure": "a calculated one from the Alexandria database"}, "values": {"filled_shells": {"In 5s": {"electrons_per_atom": 2.0, "centre_eV": -2.42, "lower_mark_eV": -4.4, "upper_mark_eV": -0.5}, "In 5p": {"electrons_per_atom": 0.8, "centre_eV": null, "lower_mark_eV": null, "upper_mark_eV": -1.9}, "Np 6d": {"electrons_per_atom": 1.7, "centre_eV": null, "lower_mark_eV": null, "upper_mark_eV": -2.0}, "Np 5f": {"electrons_per_atom": 4.2, "centre_eV": -0.36, "lower_mark_eV": -1.8, "upper_mark_eV": -0.1}, "Br 4p": {"electrons_per_atom": 5.4, "centre_eV": -2.48, "lower_mark_eV": -3.7, "upper_mark_eV": -1.4}}, "shares_within_0.3_eV_of_the_valence_band_top_percent": {"Np 5f": 81, "Br 4p": 15, "In 5s": 3, "the rest": 1}, "shares_within_0.3_eV_of_the_conduction_band_bottom_percent": {"Np 5f": 93, "Br 4p": 3, "In 5p": 2, "the rest": 1}, "shares_of_the_highest_filled_state_percent": {"Np 5f": 74, "Br 4p": 21, "In 5s": 4, "the rest": 1}, "shares_of_the_lowest_empty_state_percent": {"Np 5f": 86, "In 5p": 9, "Br 4p": 3, "the rest": 2}, "other_spins_edge_below_the_valence_band_top_eV": 0.38, "other_spins_edge_above_the_conduction_band_bottom_eV": 0.46, "top_and_bottom_have_opposite_spins": false}, "ground_state": {"method": "r²SCAN+U", "program": "dft", "energy_above_hull_meV_per_atom": 36, "magnetic_order": "ferromagnetic", "kind_of_order_is_decided_in_this_method": false}, "notes_on_the_results": {"notes": ["Part of In 5p lies far down, among the s bands, which pull its lower mark down to −14.6 eV, and can pull its centre too, which comes out at −4.17 eV, so neither is given as a value.", "Part of Np 6d lies far down, among the s bands, which pull its lower mark down to −14.7 eV, and can pull its centre too, which comes out at −4.59 eV, so neither is given as a value.", "The remaining notes are on the crystal's structure and ground state.", "The magnetic order is undecided, since the lowest states are too close to rank with confidence. The spins lie 7.5 Å or more apart and hardly couple, so they would be paramagnetic at all but the lowest temperatures.", "The electrons with a U may settle in several states, and this is the lowest that a search found in this cell."]}, "run_times": {"this_property": ["r²SCAN+U single point with density of states (20 atoms, 48 k-points, 280-point k-mesh for the density of states, spin-polarised): 3.8 min on 16 vCPUs (Intel Xeon)."]}}